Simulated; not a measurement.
{"material": "Pm-3m TmTl(111) on Cmc2₁ MoP₂(010)", "family": "joints between two conductors", "design": {"substrate": "MoP2", "film": "TmTl", "fit": 1}, "method": "One abrupt interface between two stoichiometric slabs in vacuum, at 0 K, with the film strained to the substrate. Indices are on the axes of each space group's standard setting. Each crystal was relaxed beforehand in r²SCAN+rVV10 in VASP. The learned potential PET-MAD ranked its faces and endings, and with D3 chose the arrangement, and but for magnetic metals and some other magnets set the film's thinning and inner displacements and each slab's far face, which DFT holds as they are. r²SCAN+rVV10 in our DFT code (PAW, 480 eV, dipole correction) relaxed up to 6 Å on each side of the interface, and the same atoms of each slab alone, for up to three pairs of endings. The values are those of the pair with the highest work of separation less the cost of its two cuts, which is the potential's less what the bare slabs gain in DFT.", "check_against_measurements": {"summary": "The works were compared with published values for 30 pairs. The 6 pairs of solid elements, whose values rest on estimated surface energies, were 0.27 J/m² off (root mean square), but the 24 of a metal on a carbide, nitride or boride, mostly measured as liquid drops and then raised by 28% (the median by which the solid metals' calculated surface energies exceed their liquids' measured surface tensions), were 1.3 J/m² too high on average, and their differences hardly beat predicting none (1.15 against 1.26 J/m²). The work functions of 41 faces, nearly all of elements, were 0.31 eV off, and 0.11 eV too low on average. Works between other compounds, and the distance, are unchecked. About a fifth of the library was added after this comparison: most of its magnets, ordered alloys and semimetals, every crystal of over 24 atoms, and those with Pr, Nd or a noble gas.", "properties": {"work of separation": {"bar": "missed, with an error in a change of 1.18 J/m², against a bar of 0.45 and 1.44 for predicting no change", "least_change_taken_as_resolved": "1.45 J/m²"}, "contact potential": {"bar": "missed, with an error in a change of 0.41 eV, against a bar of 0.30 and 0.82 for predicting no change", "least_change_taken_as_resolved": "0.45 eV"}}}, "known_limit": "Where our DFT code holds a lanthanide's 4f shell in the core, it uses pslibrary's PAW files with an added f projector. That projector was set by agreement with VASP, so a repeat in VASP isn't wholly independent.", "warnings": ["The 4f electrons of Tm are held in the core, as for a trivalent atom, by pslibrary's PAW files with an added f projector that was set by agreement with VASP.", "Nothing tests how far the two crystals would react in time, or whether this interface could be grown. Other faces, endings or oxygen contents can give very different values."], "caution": "Some of these results are doubtful; see the notes after them.", "substrate": {"formula": "MoP2", "space_group": "Cmc2_1", "lattice_lengths_A": [3.156, 11.183, 4.99], "face": "(010)", "cells_in_the_ending": 1, "outer_planes_before_relaxing": "P, MoP at 1.3 Å", "on_the_relaxed_bare_face": "each element's outermost atom lies at a depth of 0.0 Å for P and 1.3 Å for Mo", "bare_work_function_eV": 4.92}, "film": {"formula": "TmTl", "space_group": "Pm-3m", "lattice_lengths_A": [3.707, 3.707, 3.707], "face": "(111)", "cells_in_the_ending": 1, "outer_planes_before_relaxing": "Tm, Tl at 1.1 Å, Tm at 2.1 Å", "on_the_relaxed_bare_face": "each element's outermost atom lies at a depth of 0.0 Å for Tm and 0.5 Å for Tl", "note": "The lattice lengths are the unstrained crystal's, and the bare levels the strained film's.", "bare_work_function_eV": 2.97}, "fit": "2 cells of TmTl(111) on 3 of MoP₂(010), with [10-1] along [001], in 47.2 Å² and 78 atoms; the film is strained by +4.2% and −4.8% in the plane and +0.6% along its normal", "values": {"work_of_separation_J_per_m2": 2.72, "shortest_distance_across_A": 2.54, "contact_potential_eV": -1.95}, "standard_errors": {}, "definitions": {"work_of_separation_J_per_m2": "The energy to part the interface into two relaxed slabs, with the film still strained.", "shortest_distance_across_A": "The shortest distance between an atom of the substrate and one of the film.", "contact_potential_eV": "The film's work function less the substrate's, on the bare faces that join."}, "search": ["the learned potential PET-MAD, with D3's dispersion, relaxed 32 placings of 2 pairs of endings, and has a work of separation of 2.79 J/m² for this one", "MoP₂ ends, before relaxing and in one cell of its face, in P, MoP at 1.3 Å", "TmTl ends, before relaxing and in one cell of its face, in Tm, Tl at 1.1 Å, Tm at 2.1 Å", "the potential has no spin, and was given Y in place of Tm"], "other_endings": ["in the same DFT with TmTl ending in Tl, Tm at 1.1 Å, Tl at 2.1 Å, which ranks 0.96 J/m² behind: contact potential −0.73 eV and work of separation 1.76 J/m², with a bare work function of 4.19 eV for TmTl and Tm–P nearest across (its joined cell's furthest atom, of Tm, moved 1.07 Å)"], "bonding": "shortest distance across 2.54 Å (Tm–P, the film's atom first); contacts within 1.17 times their covalent radii and 0.7 Å of both atoms' shortest: Tm–P 27.5 per nm² at 2.54–3.26 Å, Tm–Mo 6.4 per nm² at 2.87–3.17 Å, Tl–P 2.1 per nm² at 2.90 Å, Tl–Mo 2.1 per nm² at 3.38 Å", "structure": {"cell_A": [[0.0, 4.99, 0.0], [-9.467, 0.0, 0.0], [0.0, 0.0, 43.2]], "symbols": "P Mo P P Mo P P Mo P P Mo P P Mo P P Mo P P Mo P P Mo P P Mo P P Mo P P Mo P P Mo P P Mo P P Mo P P Mo P P Mo P P Mo P P Mo P Tl Tm Tl Tm Tl Tm Tl Tm Tl Tm Tl Tm Tl Tm Tl Tm Tl Tm Tl Tm Tl Tm Tl Tm", "substrate_atoms": 54, "positions_from_the_learned_potential_A": [[-4.74, 3.59, 7.05], [-6.31, 4.97, 8.4], [-4.74, 1.91, 8.45], [-4.74, 4.4, 10.14], [-6.32, 2.49, 10.37], [-4.74, 1.01, 11.57], [-6.31, 3.48, 12.67], [-4.73, 4.99, 13.86], [-6.31, 1.9, 14.13], [-3.16, 4.4, 15.68], [-4.73, 2.49, 15.95], [-6.31, 0.98, 17.15], [-4.73, 3.49, 18.26], [-6.3, 0.01, 19.45], [-4.71, 1.92, 19.76], [-4.67, 4.44, 21.35], [-3.12, 2.52, 21.46], [-6.14, 3.32, 23.81], [-1.58, 3.59, 7.05], [-3.16, 4.97, 8.4], [-1.58, 1.91, 8.45], [-1.58, 4.4, 10.14], [-3.16, 2.49, 10.37], [-1.58, 1.01, 11.57], [-3.16, 3.48, 12.67], [-1.58, 4.99, 13.86], [-3.16, 1.9, 14.13], [-0.0, 4.4, 15.68], [-1.58, 2.49, 15.95], [-3.16, 0.98, 17.15], [-1.6, 3.49, 18.23], [-3.14, 0.0, 19.46], [-1.62, 1.89, 19.67], [-1.56, 4.38, 21.38], [-0.0, 2.45, 21.36], [-1.65, 1.1, 22.91], [-7.9, 3.59, 7.05], [-0.0, 4.97, 8.4], [-7.89, 1.91, 8.45], [-7.89, 4.4, 10.14], [-0.0, 2.49, 10.37], [-7.9, 1.01, 11.57], [-9.47, 3.48, 12.67], [-7.89, 4.99, 13.86], [-9.47, 1.9, 14.13], [-6.31, 4.4, 15.68], [-7.89, 2.49, 15.95], [-9.47, 0.98, 17.15], [-7.89, 3.51, 18.22], [-0.02, 4.97, 19.43], [-7.89, 1.88, 19.63], [-7.92, 4.35, 21.22], [-6.35, 2.56, 21.44], [-7.83, 1.09, 22.66], [-5.38, 3.59, 36.15], [-7.07, 1.1, 35.2], [-8.74, 3.59, 34.25], [-5.64, 3.59, 32.91], [-7.27, 1.1, 31.83], [-8.94, 3.6, 30.69], [-5.79, 3.6, 29.61], [-7.5, 1.1, 28.58], [-9.25, 3.6, 27.28], [-5.96, 3.62, 26.4], [-7.82, 1.23, 25.57], [-8.97, 3.86, 23.88], [-0.65, 1.1, 36.15], [-2.34, 3.59, 35.2], [-4.01, 1.1, 34.25], [-0.91, 1.1, 32.91], [-2.54, 3.6, 31.83], [-4.21, 1.1, 30.69], [-1.05, 1.1, 29.61], [-2.72, 3.59, 28.44], [-4.3, 1.12, 27.27], [-1.51, 1.05, 25.91], [-2.96, 3.48, 24.66], [-4.81, 0.88, 23.69]], "relaxed_positions_A": [[-4.74, 3.59, 7.05], [-6.31, 4.97, 8.4], [-4.74, 1.91, 8.45], [-4.74, 4.4, 10.14], [-6.32, 2.49, 10.37], [-4.74, 1.01, 11.57], [-6.31, 3.48, 12.67], [-4.73, 4.99, 13.86], [-6.31, 1.9, 14.13], [-3.16, 4.4, 15.68], [-4.73, 2.49, 15.95], [-6.31, 0.98, 17.15], [-4.73, 3.5, 18.28], [-6.3, 0.03, 19.47], [-4.69, 1.93, 19.76], [-4.66, 4.45, 21.4], [-3.11, 2.53, 21.48], [-6.17, 3.4, 23.79], [-1.58, 3.59, 7.05], [-3.16, 4.97, 8.4], [-1.58, 1.91, 8.45], [-1.58, 4.4, 10.14], [-3.16, 2.49, 10.37], [-1.58, 1.01, 11.57], [-3.16, 3.48, 12.67], [-1.58, 4.99, 13.86], [-3.16, 1.9, 14.13], [0.0, 4.4, 15.68], [-1.58, 2.49, 15.95], [-3.16, 0.98, 17.15], [-1.6, 3.5, 18.25], [-3.14, 0.02, 19.48], [-1.61, 1.89, 19.68], [-1.54, 4.39, 21.4], [-0.01, 2.47, 21.4], [-1.66, 1.09, 22.96], [-7.9, 3.59, 7.05], [-0.0, 4.97, 8.4], [-7.89, 1.91, 8.45], [-7.89, 4.4, 10.14], [-0.0, 2.49, 10.37], [-7.9, 1.01, 11.57], [-9.47, 3.48, 12.67], [-7.89, 4.99, 13.86], [-9.47, 1.9, 14.13], [-6.31, 4.4, 15.68], [-7.89, 2.49, 15.95], [-9.47, 0.98, 17.15], [-7.87, 3.52, 18.23], [-0.02, 4.97, 19.45], [-7.92, 1.89, 19.64], [-7.93, 4.36, 21.23], [-6.34, 2.57, 21.44], [-7.82, 1.08, 22.65], [-5.31, 3.62, 35.98], [-7.01, 1.13, 35.03], [-8.68, 3.62, 34.09], [-5.58, 3.62, 32.75], [-7.2, 1.13, 31.66], [-8.88, 3.63, 30.52], [-5.72, 3.63, 29.45], [-7.46, 1.12, 28.49], [-9.23, 3.62, 27.26], [-5.99, 3.63, 26.31], [-7.81, 1.21, 25.55], [-8.97, 3.88, 23.85], [-0.58, 1.13, 35.98], [-2.27, 3.62, 35.03], [-3.94, 1.13, 34.09], [-0.84, 1.13, 32.75], [-2.47, 3.63, 31.66], [-4.14, 1.13, 30.52], [-0.99, 1.13, 29.45], [-2.71, 3.62, 28.31], [-4.28, 1.14, 27.19], [-1.49, 1.09, 25.88], [-2.96, 3.52, 24.71], [-4.8, 0.98, 23.66]], "largest_force_eV_per_A": 0.038}, "notes_on_the_results": {"warnings": ["The joined cell has rearranged, moving an atom of P in MoP₂ by 3.0 Å, and another search could end elsewhere.", "The crystals have begun to react or mix, and the values include that. These atoms have lost at least half of their shortest bonds to their own crystal, and are bonded to the other: 2 P of MoP₂ (from P to Tm)."]}, "run_times": ["structure search with the learned potential PET-MAD and D3 (78 atoms): 167 s on 16 vCPUs (AMD EPYC).", "r²SCAN+rVV10 relaxation of a slab in our DFT code, 5 runs (24 to 78 atoms): 47 to 191 s each on 16 vCPUs (AMD EPYC, Intel Xeon).", "r²SCAN+rVV10 single point of a slab in our DFT code, 5 runs (24 to 78 atoms): 38 to 180 s each on 16 vCPUs (Intel Xeon)."]}